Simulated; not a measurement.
{"formula": "CeMnAl2", "space_group": "Cmcm", "property": "magnetic ground state among collinear orders", "method": {"name": "r²SCAN", "program": "dft", "known_error": "On metals of V to Ni other than oxides and halides in our tests, it told rightly whether a magnet has a net moment or is an antiferromagnet in 82 of 96, made strong magnets' net moments 14% too large on average, and gave moments to 13 of 22 that have no magnetic order. Its competing phases and elements may have used any of our builds. Put on one zero, their energies agreed within 0.13 meV per atom in nine of ten, but about one magnetic run in fifty ended in another state."}, "notes": ["The moments are spins alone, and a site's is that within a sphere whose radius is about 0.4 of its atom's shortest bond.", "r²SCAN leaves the 4f electron of trivalent Ce at the Fermi level, which can make an insulator a metal. A partly filled 4f shell has several states in r²SCAN, and a calculation can end in one that is up to 0.1 eV per atom above the lowest.", "Plain r²SCAN's moments in the antiferromagnetic metals that we tested were about right where the measured ones are large, but 1 to 2 μB too high where those are about 2 μB or less. Plain r²SCAN also gives moments, small or large, to many metals that have no magnetic order."], "caution": "Some of these results are doubtful; see the notes after them.", "values": {"magnetic_order": "antiferromagnetic", "kind_of_order_is_decided_in_this_method": false, "net_moment_μB_per_formula_unit": 0.0, "site_moments_μB": {"Ce": [0.11, -0.11], "Mn": [1.1, -1.1]}, "list_of_orders": [{"order": "the ground state's order (spins opposed in none of the Mn–Mn pairs at 4.18 Å, all at 4.50 Å, none at 5.03 Å and all at 5.07 Å)", "energy_meV_per_magnetic_atom": -2.1}, {"order": "parallel spins", "energy_meV_per_magnetic_atom": 0}, {"order": "spins opposed in none of the Mn–Mn pairs at 4.18 Å, none at 4.50 Å, all at 5.03 Å and all at 5.07 Å", "energy_meV_per_magnetic_atom": 2.7}, {"order": "spins opposed in none of the Mn–Mn pairs at 4.18 Å, all at 4.50 Å, all at 5.03 Å and none at 5.07 Å", "energy_meV_per_magnetic_atom": 3.2}, {"order": "spins opposed in all of the Mn–Mn pairs at 4.18 Å, half at 4.50 Å, half at 5.03 Å and all at 5.07 Å", "energy_meV_per_magnetic_atom": 22}]}, "structure": {"cell": {"a": 4.146, "b": 9.147, "c": 7.672}, "sites": [["Ce", "4c", 0, 0.0426, 0.25], ["Mn", "4c", 0, 0.8151, 0.25], ["Al", "8f", 0, 0.3421, 0.0414]], "relaxed_in": "r²SCAN", "starting_structure": "a calculated one from the Alexandria database"}, "ground_state": {"method": "r²SCAN", "program": "dft", "energy_above_hull_meV_per_atom": 39}, "notes_on_the_results": {"notes": ["By their coarse meshes of k-points, the list's energies can be several meV off.", "The magnetic order is undecided, since the lowest states are too close to rank with confidence. One of them has a net moment of 0.7 μB per formula unit, and the values are for another. Spins are parallel out to 4.15 Å, and opposed in all of the Mn–Mn pairs at 4.52 Å and in none at 5.02 Å. The spins form alternating (001) layers, 3.8 Å apart.", "This is the lowest state found from 22 collinear starts. The list's distances and energies, per Mn, are from rougher runs with fewer k-points, on the structure relaxed from parallel spins. With the two compared states relaxed and with the full k-points, this state lies 3.8 meV per Mn below parallel spins. The list leaves out further states, from +3.7 up."]}}